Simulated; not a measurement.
{"formula": "In12GeBi3", "space_group": "P4/mmm", "property": "optical response and colour of a metal", "method": {"name": "r²SCAN", "program": "dft", "known_error": "In our tests on 21 metals, its reflectance near 633 nm missed the measured one by 4 percentage points in the median, but by 19 to 28 in copper, TiN and AuAl₂, and in an earlier test by 38 in VN."}, "notes": ["The spectrum is that of independent particles, without local fields or spin–orbit coupling. The free electrons' damping isn't calculated, but taken as 0.1 eV. The transitions between bands are smeared by 0.1 eV, and their lifetimes, which would smooth peaks and dips, are left out.", "A reflectance is a flat surface's at normal incidence, and the colour is that of its mirror reflection in daylight. They and ε are means over polarisations. The film is free-standing and has that mean ε, and the sunlight is AM1.5G. The sphere is far smaller than the wavelength, and a value for a range is a mean over photon energy. The dip is the lowest clear local minimum from 390 to 750 nm, and its place is only rough.", "The lowest plasmon is taken as the first energy at which ε₁ rises through zero with an ε₂ under 2, or under 5 if that zero is sharp. The strongest peak of energy loss can lie far higher. Over 8 eV ε₁ often grazes zero, so the plasmon can be many eV wide, and another zero could have counted. Its energy hasn't been tested against measurement."], "structure": {"cell": {"a": 5.015, "c": 17.321}, "sites": [["In", "1a", 0, 0, 0], ["In", "1b", 0, 0, 0.5], ["In", "2g", 0, 0, 0.2437], ["In", "4i", 0, 0.5, 0.1121], ["In", "4i", 0, 0.5, 0.3708], ["Ge", "1c", 0.5, 0.5, 0], ["Bi", "1d", 0.5, 0.5, 0.5], ["Bi", "2h", 0.5, 0.5, 0.2397]], "relaxed_in": "r²SCAN", "starting_structure": "a calculated one from the Alexandria database"}, "values": {"unscreened_plasma_energy_of_free_electrons_eV": 7.27, "least_unscreened_plasma_energy_over_polarisations_eV": 7.19, "polarisation_of_plasmon_and_onset": "none, as they are those of the mean ε", "lowest_plasmon_eV": 11.27, "interband_onset_eV": null, "reflectance_percent": {"450 nm": 82, "550 nm": 81, "633 nm": 80, "650 nm": 81}, "permittivity_at_633_nm": {"ε1": -29, "ε2": 23}, "dip_in_reflectance": {"wavelength_nm": 600, "reflectance_percent": 79}, "interband_ε2": {"0.5 eV": 140, "0.75 eV": 84, "1 eV": 67, "1.25 eV": 48, "1.5 eV": 36, "2 eV": 22, "3 eV": 9.7, "5 eV": 1.7}, "plasmonic_quality_−ε1/ε2_at_633_nm": 1.2, "colour_CIELAB": {"L*": 92, "a*": 0, "b*": -1, "C*": 1}, "sunlight_absorbed_by_an_opaque_piece_percent": 16, "daylight_through_a_10_nm_film_percent": 13, "width_of_hyperbolic_range_eV": 0.0, "absorption_of_a_small_sphere_in_water_um2_per_um3": {"400 to 700 nm": 6.5, "700 to 1350 nm": 1.5}, "mean_interband_ε2_from_800_to_2500_nm": 69}, "ground_state": {"method": "r²SCAN", "program": "dft", "energy_above_hull_meV_per_atom": 106, "magnetic_order": "none"}, "notes_on_the_results": {"notes": ["The free electrons' plasma energy is 7.27 eV (7.2 across c and 7.4 along c). With the transitions between bands, the lowest plasmon lies at 11.27 eV, where the mean ε₁ rises through zero and ε₂, with the free electrons' part, is 0.21.", "The mean ε₂ of the transitions between bands is already over 1 at 0.3 eV, the lowest energy that is looked at, so no onset is given. A clear window, in which it stays under 1 just above the plasmon, is looked for only where the plasmon lies under 5 eV.", "At 633 nm, depending on the polarisation, it reflects 83% across c and 76% along c, a contrast of 7 points.", "The absorption of a small sphere of it in water has no strong, clear peak between 0.5 and 5 eV, but rises to 71 μm² per μm³ by 5 eV. The sphere's plasmon needs ε₁ near −3.5 and a small ε₂."]}, "run_times": {"this_property": ["r²SCAN single point with independent-particle optics (16 atoms, 144 k-points, 230 bands, k·p interpolation between the k-points): 7.3 min on 4 vCPUs (Intel Xeon)."]}}